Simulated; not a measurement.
{"formula": "V3Fe5", "space_group": "Cmmm", "property": "optical response and colour of a metal", "method": {"name": "r²SCAN", "program": "dft", "known_error": "In our tests on 21 metals, its reflectance near 633 nm missed the measured one by 4 percentage points in the median, but by 19 to 28 in copper, TiN and AuAl₂, and in an earlier test by 38 in VN."}, "notes": ["The spectrum is that of independent particles, without local fields or spin–orbit coupling. The free electrons' damping isn't calculated, but taken as 0.1 eV. The transitions between bands are smeared by 0.1 eV, and their lifetimes, which would smooth peaks and dips, are left out.", "A reflectance is a flat surface's at normal incidence, and the colour is that of its mirror reflection in daylight. They and ε are means over polarisations. The film is free-standing and has that mean ε, and the sunlight is AM1.5G. The sphere is far smaller than the wavelength, and a value for a range is a mean over photon energy. The dip is the lowest clear local minimum from 390 to 750 nm, and its place is only rough.", "These are the figures of the magnetic order that is given, and can change much with that order. The plasma energy and colour can be far off if the moments are false.", "The lowest plasmon is taken as the first energy at which ε₁ rises through zero with an ε₂ under 2, or under 5 if that zero is sharp. The strongest peak of energy loss can lie far higher.", "The remaining notes are on the crystal's structure and ground state.", "r²SCAN puts the magnetic metals Cr, Fe and Co too low in energy beside many of their compounds, so one that has been made can seem unstable, most of all where that element is among its competing phases.", "r²SCAN can give a metal moments that are too large, or that the real one lacks, and can choose the wrong order."], "values": {"unscreened_plasma_energy_of_free_electrons_eV": 4.43, "least_unscreened_plasma_energy_over_polarisations_eV": 4.02, "polarisation_of_plasmon_and_onset": "along a", "lowest_plasmon_eV": 7.1, "interband_onset_eV": null, "reflectance_percent": {"450 nm": 53, "550 nm": 52, "633 nm": 51, "650 nm": 51}, "permittivity_at_633_nm": {"ε1": 6.4, "ε2": 21}, "dip_in_reflectance": {"wavelength_nm": 630, "reflectance_percent": 51}, "interband_ε2": {"0.5 eV": 56, "0.75 eV": 47, "1 eV": 40, "1.25 eV": 31, "1.5 eV": 24, "2 eV": 21, "3 eV": 25, "5 eV": 8.1}, "colour_CIELAB": {"L*": 77, "a*": 0, "b*": -2, "C*": 2}, "sunlight_absorbed_by_an_opaque_piece_percent": 42, "daylight_through_a_10_nm_film_percent": 20, "width_of_hyperbolic_range_eV": 0.0, "absorption_of_a_small_sphere_in_water_um2_per_um3": {"400 to 700 nm": 9.8, "700 to 1350 nm": 5.1}, "mean_interband_ε2_from_800_to_2500_nm": 38}, "structure": {"cell": {"a": 5.816, "b": 8.226, "c": 4.12}, "sites": [["V", "2a", 0, 0, 0], ["V", "4j", 0, 0.2549, 0.5], ["Fe", "2b", 0.5, 0, 0], ["Fe", "4e", 0.25, 0.25, 0], ["Fe", "4h", 0.2469, 0, 0.5]], "relaxed_in": "r²SCAN", "starting_structure": "a calculated one from the Alexandria database"}, "ground_state": {"method": "r²SCAN", "program": "dft", "energy_above_hull_meV_per_atom": 47, "magnetic_order": "ferrimagnetic"}, "notes_on_the_results": {"notes": ["The free electrons' plasma energy is 4.43 eV (4.6 along a, 4.6 along b and 4.0 along c). The plasmon is given for light polarised along a, where the crystal conducts best. That polarisation's ε₁ first rises through zero at 1.81 eV, but with an ε₂ of 20 that is too damped to count as a plasmon. The lowest zero that is sharp, or has little loss, is the plasmon at 7.10 eV. By axis, the lowest plasmons are: 7.10 eV (a zero at 1.81 eV is too damped) along a, 7.07 eV (a zero at 1.55 eV is too damped) along b and 7.08 eV (a zero at 1.46 eV is too damped) along c.", "Up to 8 eV, the mean ε₂ of the transitions between bands has local peaks of 26 at 3.0 eV and 6.9 at 7.3 eV. For light polarised along a, the ε₂ of the transitions between bands is already over 1 at 0.3 eV, the lowest energy that is looked at, so no onset is given. A clear window, in which it stays under 1 just above the plasmon, is looked for only where the plasmon lies under 5 eV.", "The absorption of a small sphere of it in water has no strong, clear peak between 0.5 and 5 eV, but rises to 47 μm² per μm³ by 5 eV. The sphere's plasmon needs ε₁ near −3.5 and a small ε₂.", "From 1.47 eV to 1.81 eV, ε₁ is negative for one polarisation and positive for another, and that is the widest of several such stretches. But to count as hyperbolic it has to be larger in size than ε₂ in both, and no such range is 0.05 eV wide. Within that stretch it comes nearest at 1.56 eV, where ε is −3.4 + 27i along a, 0.17 + 24i along b and 2.8 + 20i along c."]}, "run_times": {"this_property": ["r²SCAN single point with independent-particle optics (8 atoms, 864 k-points, 216-point k-mesh for the optics, 138 bands, k·p interpolation between the k-points, spin-polarised): 75 s on 16 vCPUs (AMD EPYC)."]}}